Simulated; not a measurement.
{"formula": "TlCrGeTe3", "space_group": "P2_1/m", "property": "relaxed structure and formation energy", "method": {"name": "r²SCAN+rVV10", "program": "our DFT code"}, "notes": ["A learned potential took the relaxation's first steps, and DFT finished it. No distortion of lower symmetry was looked for, except any that an order of spins or orbitals brings, so the crystal may be unstable against one.", "The values with spin–orbit coupling rest on a further run, with no atom moved and the spins started along c. All the others leave it out. In our tests on six compounds, our DFT code and VASP differed by 0.01 eV per atom on average in the coupling's effect on the formation energy.", "The hull is built from a list of measured and predicted phases of these elements, in the same method. Most of those were relaxed by a learned potential and then loosely by DFT, which in a few left the potential's cell as it was.", "In our tests the cohesive energies of 22 transition metals missed by 0.4 eV per atom on average, and a compound carries its elements' errors in proportion.", "Without spin–orbit coupling, which lowers free atoms of Tl, Pb, Bi and Po, the cohesive energy is too high.", "A label such as Te1 counts that element's sites, in the structure's order.", "Our list of phases has no other structure of this formula, so none was compared.", "r²SCAN+rVV10 can give a metal moments that are too large, or that the real one lacks, and can choose the wrong order."], "caution": "Some of these results are doubtful; see the notes after them.", "structure": {"cell": {"a": 8.637, "b": 4.024, "c": 10.622, "beta": 107.29}, "sites": [["Tl", "2e", 0.2252, 0.25, 0.2739], ["Cr", "2e", 0.6376, 0.25, 0.1575], ["Ge", "2e", 0.1176, 0.25, 0.5486], ["Te", "2e", 0.1306, 0.25, 0.8034], ["Te", "2e", 0.5917, 0.25, 0.893], ["Te", "2e", 0.6535, 0.25, 0.4243]], "relaxed_in": "r²SCAN+rVV10", "before_relaxation": {"source": "a calculated one from the Open Quantum Materials Database", "space_group": "P2_1/m", "cell": {"a": 8.693, "b": 4.048, "c": 10.892, "beta": 107.86}, "sites": [["Tl", "2e", 0.2276, 0.25, 0.27], ["Cr", "2e", 0.636, 0.25, 0.1575], ["Ge", "2e", 0.1202, 0.25, 0.5496], ["Te", "2e", 0.1343, 0.25, 0.8013], ["Te", "2e", 0.5925, 0.25, 0.8986], ["Te", "2e", 0.6486, 0.25, 0.4173]]}}, "values": {"formation_energy_eV_per_atom": -0.296, "energy_above_hull_meV_per_atom": 29, "cohesive_energy_eV_per_atom": 3.24, "band_gap_eV": 0.0, "states_at_fermi_level_per_eV_per_atom": 0.05, "unenhanced_sommerfeld_coefficient_mJ_per_K2_per_mol_of_atoms": 0.12, "density_g_per_cm3": 6.71, "volume_Å3_per_atom": 29.37, "magnetic_order": "ferromagnetic", "kind_of_order_is_decided_in_this_method": false, "net_moment_μB_per_formula_unit": 3.0, "formation_energy_with_spin_orbit_eV_per_atom": -0.269, "band_gap_with_spin_orbit_eV": 0.0, "states_at_fermi_level_with_spin_orbit_per_eV_per_atom": 0.1, "dimensions_of_bonding": 3, "is_polar": false, "nearest_neighbours_Å": {"Ge–Te": 2.67, "Cr–Te": 2.72, "Tl–Ge": 3.32}, "neighbours": {"Tl": "1 Ge at 3.32 Å and 7 Te at 3.37 to 3.66 Å", "Cr": "6 Te at 2.72 to 2.80 Å [CrTe₆ octahedron, angles 86 to 94°]", "Ge": "3 Te (1 at 2.67 and 2 at 2.78 Å), 2 Ge at 2.83 Å and 1 Tl at 3.32 Å", "Te1": "1 Ge at 2.67 Å, 2 Cr at 2.78 Å and 2 Tl at 3.56 Å", "Te2": "3 Cr (1 at 2.72 and 2 at 2.76 Å) and 2 Tl at 3.37 Å", "Te3": "2 Ge at 2.78 Å, 1 Cr at 2.80 Å and 3 Tl (1 at 3.57 and 2 at 3.66 Å)"}, "shortest_distances_of_other_pairs_Å": {"Cr–Ge": 3.79}, "lowest_mixture_of_other_formulas": [{"formula": "CrGeTe3", "space_group": "R-3", "share_of_atoms": 0.417, "formation_energy_eV_per_atom": -0.301, "structure_is_from": "the Materials Project"}, {"formula": "TlCrTe2", "space_group": "P-3m1", "share_of_atoms": 0.333, "formation_energy_eV_per_atom": -0.432, "structure_is_from": "the Materials Project"}, {"formula": "Tl3GeTe3", "space_group": "P-1", "share_of_atoms": 0.194, "formation_energy_eV_per_atom": -0.284, "structure_is_from": "the Materials Project"}, {"formula": "Ge", "share_of_atoms": 0.056}], "energy_above_that_mixture_meV_per_atom": 29}, "notes_on_the_results": {"notes": ["The states at the Fermi level are averaged over about 0.1 eV. Its bands overlap so little that this average may be what gives it most of them, so they and the Sommerfeld coefficient are only rough.", "Through its 7 Te, Tl shares faces with 2 Tl and 1 Cr, edges with 2 Tl, 1 Cr and 1 Ge, and corners with 8 Cr and 6 Ge. Through its 6 Te, Cr shares a face with 1 Tl, edges with 1 Tl, 4 Cr and 2 Ge, and corners with 8 Tl. Through its 3 Te, Ge shares edges with 1 Tl and 2 Cr, and corners with 6 Tl and 2 Ge (Ge–Te–Ge 93°).", "The formation energy is relative to hcp Tl, antiferromagnetic bcc Cr, diamond Ge and trigonal Te.", "The magnetic order is undecided, since the lowest states are too close to rank with confidence.", "The gap depends on the order: in r²SCAN+rVV10 and on the same k-points, another state, with opposed spins and no net moment, has a gap of 0.36 eV.", "It has no gap, as the valence and conduction bands overlap, by at least 0.07 eV.", "With spin–orbit coupling it has no gap, as the valence and conduction bands, of both spins together, overlap by at least 0.16 eV. Without it there is none, as they overlap by at least 0.07 eV. The two overlaps come from different k-points, so a change in them needn't all be the coupling's.", "Its bands, in r²SCAN+rVV10, touch or overlap only slightly, and that functional can close a real gap."], "on_the_method": {"known_error": "On compounds with a large volume per atom in our tests, it missed measured formation enthalpies by 0.06 eV per atom and volumes by 1.7% on average. Its competing phases and elements may have used any of our builds. Put on one zero, their energies agreed within 0.13 meV per atom in nine of ten, but about one magnetic run in fifty ended in another state."}}, "run_times": {"relaxation_and_ground_state": ["The learned potential PET-OMat, first guess at the structure, which DFT may not use (12 atoms): 10 s on 4 vCPUs (AMD EPYC).", "Our DFT code, r²SCAN+rVV10 single point (12 atoms, 30 k-points, spin-polarised): 14 s on 4 vCPUs (AMD EPYC).", "Our DFT code, r²SCAN+rVV10 single point, 13 runs (spin-polarised, light settings): from 9 s (12 atoms, 96 k-points) to 52 s (48 atoms, 30 k-points) on 16 vCPUs, summing to 4.5 min.", "Our DFT code, r²SCAN+rVV10 relaxation, 5 runs (spin-polarised): from 19 s (12 atoms, 120 k-points, 5 steps) to 2.5 min (24 atoms, 140 k-points, 4 steps) on 16 vCPUs, summing to 4.6 min.", "Our DFT code, r²SCAN+rVV10 single point with band energies, 5 runs (12 atoms, 280 k-points, spin-polarised): from 16 s (bands at 29 k-points) to 59 s (bands at 198 k-points) on 16 vCPUs, summing to 3.3 min.", "Our DFT code, r²SCAN+rVV10 single point with density of states (12 atoms, 70 k-points, 560-point k-mesh for the density of states, spin-polarised): 31 s on 16 vCPUs (AMD EPYC).", "Our DFT code, r²SCAN+rVV10+SOC single point with density of states (12 atoms, 70 k-points, 560-point k-mesh for the density of states): 14 min on 16 vCPUs (Intel Xeon).", "Our DFT code, r²SCAN+rVV10+SOC single point with band energies (12 atoms, 70 k-points, bands at 19 k-points): 68 s on 16 vCPUs (Intel Xeon).", "Together these used 7.4 vCPU-hours."]}}